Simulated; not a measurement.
{"formula": "Ca4OCl6", "space_group": "P6_3mc", "property": "electric field gradients and quadrupole couplings", "method": {"name": "r²SCAN", "program": "dft", "known_error": "In our tests on 74 crystals, 83 quadrupole couplings of various elements lay typically 10% from the measured ones, and within 25% four times in five, though small ones can be far off."}, "notes": ["The gradients are for atoms at rest. Vzz is the tensor's principal value of largest size. A coupling is the size of eQVzz/h, for the isotope's tabulated quadrupole moment Q (Stone, IAEA, INDC(NDS)-0833, 2021). A site's number counts its element's sites in the structure's order.", "The remaining notes are on the crystal's structure and ground state.", "The gap of a halide in r²SCAN is typically 25 to 35% too narrow, by our tests."], "values": {"sites": {"Ca1": {"Vzz_1e21_V_per_m2": -6.2, "asymmetry": 0.0, "isotope": "43Ca", "quadrupole_coupling_size_MHz": 6.12, "highest_NQR_line_MHz": 1.31}, "Ca2": {"Vzz_1e21_V_per_m2": -4.37, "asymmetry": 0.27, "isotope": "43Ca", "quadrupole_coupling_size_MHz": 4.31, "highest_NQR_line_MHz": 0.918}, "O": {"Vzz_1e21_V_per_m2": 0.143, "asymmetry": 0.0, "isotope": "17O", "quadrupole_coupling_size_MHz": 0.088, "highest_NQR_line_MHz": 0.026}, "Cl1": {"Vzz_1e21_V_per_m2": -2.02, "asymmetry": 0.06, "Vzz_axis": "at 73° to its shortest bond (to Ca)", "isotope": "35Cl", "quadrupole_coupling_size_MHz": 3.99, "highest_NQR_line_MHz": 2.0}, "Cl2": {"Vzz_1e21_V_per_m2": 2.24, "asymmetry": 0.16, "Vzz_axis": "at 70° to its shortest bond (to Ca)", "isotope": "35Cl", "quadrupole_coupling_size_MHz": 4.42, "highest_NQR_line_MHz": 2.22}}}, "structure": {"cell": {"a": 9.055, "c": 6.849}, "sites": [["Ca", "2b", "1/3", "2/3", 0], ["Ca", "6c", 0.1985, 0.8015, 0.4267], ["O", "2b", "1/3", "2/3", 0.3209], ["Cl", "6c", 0.1372, 0.8628, 0.0425], ["Cl", "6c", 0.4635, 0.5365, 0.7178]], "relaxed_in": "r²SCAN", "starting_structure": "a calculated one from the Materials Project"}, "ground_state": {"method": "r²SCAN", "program": "dft", "energy_above_hull_meV_per_atom": 0, "magnetic_order": "none"}, "notes_on_the_results": {"notes": ["By Löwdin's projections, Cl1's p orbital along the axis of Vzz holds 1.88 electrons, and the two across it 1.84 each on average; Cl2's p orbital along the axis of Vzz holds 1.83 electrons, and the two across it 1.86 each on average. These counts move charge from anions to cations, so they compare only between sites with like neighbours, and to about 0.03 electron. In our tests an imbalance of under 0.2 electron followed the gradient poorly."]}, "run_times": {"this_property": ["r²SCAN single point with electric field gradients (22 atoms, 96 k-points): 25 s on 4 vCPUs (AMD EPYC).", "r²SCAN single point (22 atoms, 96 k-points): 55 s on 4 vCPUs (AMD EPYC).", "Together these used 5.3 vCPU-minutes."]}}